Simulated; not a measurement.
{"formula": "UCo2P2", "space_group": "P4/nmm", "property": "surface energy and work function", "of": {"face": "(0 0 1)", "termination": "half a plane of P, with Co at 0.96 Å beneath it as cut"}, "method": {"name": "r²SCAN on a slab", "program": "dft", "known_error": "In our r²SCAN tests on four faces of Fe and Ni, work functions were 0.25 to 1.0 eV too low, and Fe's mean surface energy matched measurement; other magnets' are untested."}, "notes": ["The slab was started in the crystal's magnetic order, and no other was tried at the face.", "Its f electrons can settle in other orbitals than the crystal's, which isn't checked directly. In our tests that moved a metal's surface energy by about 0.1 J/m², and made an oxide's far too high.", "The surface stress is rough: in our test on one face of a metal, it went from 0.8 to 1.9 N/m with the mesh and the thickness.", "The moments are sizes, for each element's outermost atoms, however deep those lie. Each is within a sphere whose radius is about 0.4 of its atom's shortest bond, so a change in that bond at the face changes the value by that alone.", "The cut leaves half of one plane on each side, and a face that ends in a whole plane can have very different values.", "The cut breaks 25.3 Co–P (2.21 Å), 25.3 U–P (2.97 Å) and 12.6 U–Co (3.17 Å) bonds per nm², for the two new faces together.", "The slab is bare and stoichiometric. A learned potential (PET-OMat) chose its cut and starting positions, from which r²SCAN relaxed it. A reconstruction may have been missed, and no other thickness was tried.", "The values leave out spin–orbit coupling.", "The remaining notes are on the crystal's structure and ground state.", "A partly filled 5f shell has several states in r²SCAN, and a calculation can end in one that is up to 0.1 eV per atom above the lowest, with another gap and another ranking of the magnetic orders. In our tests, r²SCAN's volumes for metals with moments on uranium ran from 4% too small to 7% too large.", "DFT can miss strong correlation in the 5f bands of uranium, so the real states at the Fermi level may be quite different.", "r²SCAN can give a metal moments that are too large, or that the real one lacks, and can choose the wrong order."], "caution": "The crystal's structure or ground state is in some doubt; see the notes after the results.", "values": {"surface_energy_J_per_m2": 2.08, "work_function_eV": 5.41, "tensile_surface_stress_averaged_over_directions_N_per_m": 2.7, "outer_atoms_move_out_from_slab_middle_A": {"P": -0.26}, "moment_within_spheres_of_topmost_atoms_μB": {"U": 1.67, "Co": 0.09}, "their_moment_within_spheres_in_the_crystal_μB": {"U": 1.91, "Co": 0.13}}, "structure": {"origin_choice": 2, "cell": {"a": 3.979, "c": 8.792}, "sites": [["U", "2c", 0.25, 0.25, 0.249], ["Co", "2a", 0.75, 0.25, 0], ["Co", "2c", 0.25, 0.25, 0.6098], ["P", "2b", 0.75, 0.25, 0.5], ["P", "2c", 0.25, 0.25, 0.8643]], "relaxed_in": "r²SCAN", "starting_structure": "a calculated one from the Materials Project", "slab": {"atoms": 20, "thickness_A": 17.6, "surface_cell": {"a": 3.98, "b": 3.98, "gamma": 90.0}}}, "ground_state": {"method": "r²SCAN", "program": "dft", "energy_above_hull_meV_per_atom": 0, "magnetic_order": "antiferromagnetic", "kind_of_order_is_decided_in_this_method": false}, "notes_on_the_results": {"notes": ["The remaining notes are on the crystal's structure and ground state.", "The ground state's moments on uranium are the spins alone, without the orbital moments that spin–orbit coupling brings. The real moments on uranium, and their order, may be quite different, and in many such metals they vanish.", "The magnetic order is undecided, since the lowest states are too close to rank with confidence."]}, "run_times": {"this_property": ["The learned potential PET-OMat, first guess at the structure, which DFT may not use (20 atoms): 9 s on 4 vCPUs (AMD EPYC).", "The learned potential PET-OMat, screening and relaxations of candidate slabs, 4 runs: from 33 s (at most 96 atoms, 1 face) to 3.0 min (at most 120 atoms, 6 faces) on 16 vCPUs (AMD EPYC), summing to 6.7 min.", "r²SCAN relaxation in a fixed cell, 3 runs (spin-polarised, cell with vacuum): from 2.9 min (20 atoms, 100 k-points, 8 steps) to 7.9 min (100 atoms, 14 k-points, 7 steps) on 16 vCPUs (AMD EPYC), summing to 17 min.", "r²SCAN single point, 6 runs (spin-polarised): from 42 s (20 atoms, 784 k-points) to 9.3 min (100 atoms, 30 k-points, cell with vacuum) on 16 vCPUs (AMD EPYC), summing to 22 min.", "Together these used 12 vCPU-hours.", "These runs were for 3 cuts of its faces together."]}}